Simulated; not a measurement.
{"formula": "C9H13Cl3N2O", "space_group": "P-1", "property": "band gap", "method": {"name": "HSE06, without phonons or spin–orbit coupling, but for the values that name the coupling", "program": "dft", "known_error": "In our tests on crystals of molecules or rare-gas atoms, HSE06's gap was 2 to 4.6 eV narrower than our G₀W₀'s and 3.8 narrower than one measured band gap, though 0.3 above one edge of absorption."}, "notes": ["HSE06's band edges were sought on its k-mesh, at points where the ground state's bands lie at or near their edges, and where its own levels pointed to a narrower gap. So a place that symmetry doesn't fix is usually taken from those bands, and is only rough.", "Coordinates of k are in the reciprocal axes of the conventional cell."], "structure": {"cell": {"a": 7.462, "b": 8.761, "c": 10.872, "alpha": 106.9, "beta": 105.29, "gamma": 104.75}, "sites": [["C", "2i", 0.0016, 0.2425, 0.0277], ["C", "2i", 0.029, 0.8663, 0.7683], ["C", "2i", 0.1426, 0.2716, 0.2547], ["C", "2i", 0.1691, 0.8928, 1.0009], ["C", "2i", 0.182, 0.9485, 0.8945], ["C", "2i", 0.23, 0.5412, 0.69], ["C", "2i", 0.3327, 0.4222, 0.7239], ["C", "2i", 0.3428, 0.7776, 0.4342], ["C", "2i", 0.4588, 0.7412, 0.3411], ["H", "2i", 0.1238, 0.4822, 0.5837], ["H", "2i", 0.1495, 0.5705, 0.7588], ["H", "2i", 0.2261, 0.302, 0.7111], ["H", "2i", 0.2266, 0.6605, 0.4173], ["H", "2i", 0.3111, 0.0544, 0.9119], ["H", "2i", 0.2721, 0.8662, 0.4119], ["H", "2i", 0.3376, 0.6612, 0.7035], ["H", "2i", 0.3503, 0.3329, 0.5288], ["H", "2i", 0.361, 0.6826, 0.2327], ["H", "2i", 0.4406, 0.4805, 0.8297], ["H", "2i", 0.425, 0.1425, 0.6434], ["H", "2i", 0.4401, 0.8343, 0.5429], ["H", "2i", 0.4475, 0.5077, 0.3568], ["O", "2i", 0.2879, 0.3493, 0.3695], ["N", "2i", 0.1489, 0.3206, 0.1478], ["N", "2i", 0.4434, 0.3796, 0.632], ["Cl", "2i", 0.0313, 0.315, 0.8983], ["Cl", "2i", 0.04, 0.9261, 0.6308], ["Cl", "2i", 0.3591, 0.9945, 0.1611]], "relaxed_in": "r²SCAN+rVV10", "starting_structure": "a measured one from the Crystallography Open Database"}, "values": {"band_gap_eV": 4.2, "gap_type": "indirect, but nearly direct", "valence_top_at": "near k = (0.37, −0.21, 0.32)", "conduction_bottom_at": "zone-boundary point k = (0.5, −0.5, 0)", "least_direct_gap_eV": 4.22, "least_direct_gap_at": "zone-boundary point k = (0.5, −0.5, 0)", "band_gap_with_spin_orbit_eV": 4.2}, "ground_state": {"method": "r²SCAN+rVV10", "program": "dft", "energy_above_hull_meV_per_atom": 263, "band_gap_eV": 3.4, "magnetic_order": "none"}, "notes_on_the_results": {"notes": ["Spin–orbit coupling doesn't change the gap in r²SCAN on this structure, and so is taken not to change HSE06's.", "The remaining notes are on the crystal's structure and ground state.", "Its volume ends 6% smaller than in the measured structure from which it began. The calculation leaves out thermal and zero-point expansion."]}, "run_times": {"this_property": ["HSE06 single point with band energies (56 atoms, 12 k-points, bands at 7 k-points): 48 s on 32 vCPUs (Intel Xeon).", "r²SCAN single point, 2 runs (56 atoms): 5 s (18 k-points) and 23 s (80 k-points) on 16 vCPUs.", "r²SCAN single point with band energies, 3 runs (56 atoms, 18 k-points): from 6 s (bands at 15 k-points) to 44 s (bands at 61 k-points) on 16 vCPUs, summing to 85 s.", "r²SCAN+SOC single point with band energies (56 atoms, 18 k-points, with a search for the band edges over many further k-points): 16 s on 16 vCPUs (AMD EPYC).", "Together these used 60 vCPU-minutes.", "Of these, the runs added for a study of the band edges with spin–orbit coupling (methods run: r²SCAN, r²SCAN+SOC) used 34 vCPU-minutes.", "A calculation may also rest on runs that weren't added for it."]}}